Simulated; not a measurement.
{"formula": "La3Au8Al3", "space_group": "C2/m", "property": "electric field gradients and quadrupole couplings", "method": {"name": "r²SCAN", "program": "dft", "known_error": "These runs use's own PAW data, which differ from the ground state's."}, "notes": ["The gradients are for atoms at rest. Vzz is the tensor's principal value of largest size. A coupling is the size of eQVzz/h, for the isotope's tabulated quadrupole moment Q (Stone, IAEA, INDC(NDS)-0833, 2021). A site's number counts its element's sites in the structure's order.", "Spin–orbit coupling is left out, which can move the gradients at and beside Au. In our tests it moved some heavy elements' by next to nothing, and Bi's in Bi₂Se₃ by over half."], "caution": "Some of these results are doubtful; see the notes after them.", "values": {"sites": {"La1": {"Vzz_1e21_V_per_m2": -7.24, "asymmetry": 0.07, "isotope": "139La", "quadrupole_coupling_size_MHz": 36.1, "highest_NQR_line_MHz": 7.73}, "La2": {"Vzz_1e21_V_per_m2": 4.18, "asymmetry": 0.64, "isotope": "139La", "quadrupole_coupling_size_MHz": 20.8, "highest_NQR_line_MHz": 4.27}, "Au1": {"Vzz_1e21_V_per_m2": 30.9, "asymmetry": 0.14, "Vzz_axis": "at 90° to its shortest bond (to Al)", "isotope": "197Au", "quadrupole_coupling_size_MHz": 409, "highest_NQR_line_MHz": 205}, "Au2": {"Vzz_1e21_V_per_m2": 15.3, "asymmetry": 0.87, "Vzz_axis": "at 74° to its shortest bond (to Al)", "isotope": "197Au", "quadrupole_coupling_size_MHz": 202, "highest_NQR_line_MHz": 113}, "Au3": {"Vzz_1e21_V_per_m2": 33.4, "asymmetry": 0.64, "Vzz_axis": "at 82° to its shortest bond (to Al)", "isotope": "197Au", "quadrupole_coupling_size_MHz": 442, "highest_NQR_line_MHz": 236}, "Au4": {"Vzz_1e21_V_per_m2": 9.93, "asymmetry": 0.15, "Vzz_axis": "at 67° to its shortest bond (to Al)", "isotope": "197Au", "quadrupole_coupling_size_MHz": 131, "highest_NQR_line_MHz": 65.9}, "Al1": {"Vzz_1e21_V_per_m2": -1.3, "asymmetry": 0.2, "isotope": "27Al", "quadrupole_coupling_size_MHz": 4.62, "highest_NQR_line_MHz": 1.37}, "Al2": {"Vzz_1e21_V_per_m2": -1.58, "asymmetry": 0.63, "isotope": "27Al", "quadrupole_coupling_size_MHz": 5.59, "highest_NQR_line_MHz": 1.57}}}, "structure": {"cell": {"a": 16.898, "b": 4.6, "c": 9.135, "beta": 123.27}, "sites": [["La", "2a", 0, 0, 0], ["La", "4i", 0.295, 0, 0.2592], ["Au", "4i", 0.1179, 0, 0.835], ["Au", "4i", 0.1414, 0, 0.4365], ["Au", "4i", 0.3586, 0, 0.9626], ["Au", "4i", 0.4861, 0, 0.6561], ["Al", "2c", 0, 0, 0.5], ["Al", "4i", 0.3273, 0, 0.6578]], "relaxed_in": "r²SCAN", "starting_structure": "a calculated one from the Alexandria database"}, "ground_state": {"method": "r²SCAN", "program": "dft", "energy_above_hull_meV_per_atom": 21, "magnetic_order": "none"}, "notes_on_the_results": {"notes": ["By Löwdin's projections in the DFT code, Au1's d orbitals hold 9.61 electrons, and dxy + dx²−y² − (dxz + dyz)/2 − dz² is −0.01, with z along the axis of Vzz; Au2's d orbitals hold 9.59 electrons, and dxy + dx²−y² − (dxz + dyz)/2 − dz² is −0.02, with z along the axis of Vzz; Au3's d orbitals hold 9.62 electrons, and dxy + dx²−y² − (dxz + dyz)/2 − dz² is −0.03, with z along the axis of Vzz. These counts move charge from anions to cations, so they compare only between sites with like neighbours, and to about 0.03 electron. A positive imbalance makes Vzz more positive, but uneven p orbitals, which aren't counted, often outweigh it.", "The gradient at Au1, Au2, Au3 and Au4 is less sure than the known error says. Those of linear gold(I) were 11 to 38% too small, and those of square-planar gold(III) up to 1.9 mm/s off, most of all where the measured one is near zero.", "At La1, La2, Al1 and Al2, a coarser mesh of k-points may change the gradient by up to a quarter, or by 0.04 × 10²¹ V/m² where it is small.", "Where the asymmetry is near 1, Vzz's sign and axis say little."]}, "run_times": {"this_property": ["r²SCAN single point with electric field gradients (14 atoms, 675 k-points): 43 s on 16 vCPUs (Intel Xeon).", "r²SCAN single point with electric field gradients on a coarser k-mesh as a check (14 atoms, 324 k-points): 2.0 min on 4 vCPUs (Intel Xeon).", "r²SCAN single point (14 atoms, 324 k-points): 26 s on 16 vCPUs (AMD EPYC).", "Together these used 26 vCPU-minutes."]}}